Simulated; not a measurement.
{"series": "Splitting the dimer of Ga(OH)Z2, in the gas", "what_changes": "the ligand Z", "about": "These values are gathered from the members' own records, and the series may have further members that aren't given here. A pair of members is compared in the methods that have both. The methods disagree on it if two put it in opposite orders, each by more than any stated margin, and it's otherwise too close to tell if one is within that margin. Signs are counted likewise. A percentage is null where the mean size is within the margin. Agreement between methods doesn't show that they're right.", "quantities": [{"quantity": "the reaction's enthalpy at 298 K, in kJ/mol", "methods_and_checks": ["Single points, in Gaussian bases, on PBE0-D3(BJ) structures, with shared vibrational and spin–orbit terms. CCSD(T) is in a triple-zeta basis, with MP2's correction to quadruple zeta. A member may never have been made. The check that follows covers only the members that are marked as within it. On 20 measured enthalpies of splitting dimers (halides of Li, Na, K, Al, Ga, In, Sn and Fe, and Al2Me6), ωB97M-V is off by a mean of 5 kJ/mol (3.1%), and passes the marks that were set beforehand."], "members": [{"member": "GaH2(OH) (Z = H)", "note": "The dimer is bridged by 2 OH.", "ωB97M-V": 177.4, "PBE0-D3(BJ)": 174.3, "r²SCAN-D4": 182.2, "ωB97M(2)": 178.6, "CCSD(T)": 181.7}, {"member": "GaMe2(OH) (Z = Me)", "note": "The dimer is bridged by 2 OH.", "ωB97M-V": 176.4, "PBE0-D3(BJ)": 171.5, "r²SCAN-D4": 178.7, "ωB97M(2)": 176.8, "CCSD(T)": 180.6}, {"member": "GaCl2(OH) (Z = Cl)", "note": "The dimer is bridged by 2 OH.", "ωB97M-V": 199.9, "PBE0-D3(BJ)": 194.4, "r²SCAN-D4": 200.0, "ωB97M(2)": 200.3, "CCSD(T)": 203.8}], "agreement": {"margin": 4.0, "all methods": {"on_each_member's_sign": {"agree": 3, "disagree": 0}, "on_each_pair's_order": {"agree": 2, "disagree": 0, "too_close_to_tell": 1}}, "PBE0-D3(BJ) against ωB97M-V": {"on_each_member's_sign": {"agree": 3, "disagree": 0}, "on_each_pair's_order": {"agree": 2, "disagree": 0, "too_close_to_tell": 1}, "mean_difference": -4.5, "mean_absolute_difference_as_percent_of_the_mean_size": 2.4, "mean_absolute_difference_in_changes_between_members_as_percent_of_their_mean_size": 10.2}, "r²SCAN-D4 against ωB97M-V": {"on_each_member's_sign": {"agree": 3, "disagree": 0}, "on_each_pair's_order": {"agree": 2, "disagree": 0, "too_close_to_tell": 1}, "mean_difference": 2.4, "mean_absolute_difference_as_percent_of_the_mean_size": 1.3, "mean_absolute_difference_in_changes_between_members_as_percent_of_their_mean_size": 20.0}, "ωB97M(2) against ωB97M-V": {"on_each_member's_sign": {"agree": 3, "disagree": 0}, "on_each_pair's_order": {"agree": 2, "disagree": 0, "too_close_to_tell": 1}, "mean_difference": 0.667, "mean_absolute_difference_as_percent_of_the_mean_size": 0.4, "mean_absolute_difference_in_changes_between_members_as_percent_of_their_mean_size": 3.4}, "CCSD(T) against ωB97M-V": {"on_each_member's_sign": {"agree": 3, "disagree": 0}, "on_each_pair's_order": {"agree": 2, "disagree": 0, "too_close_to_tell": 1}, "mean_difference": 4.13, "mean_absolute_difference_as_percent_of_the_mean_size": 2.2, "mean_absolute_difference_in_changes_between_members_as_percent_of_their_mean_size": 1.7}}}]}